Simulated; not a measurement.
{"formula": "NbSe5", "space_group": "Cmcm", "property": "surface energy and work function", "of": {"face": "(0 1 0)", "termination": "2 Se, with Se at 1.17 Å beneath it as cut"}, "method": {"name": "r²SCAN+rVV10 on a slab", "program": "dft", "known_error": "In our r²SCAN tests, work functions were 0.2 eV too low on average and up to 0.7 (37 faces of 16 crystals), and five elements' mean surface energies within 21% of measurement; compounds' are untested."}, "notes": ["The surface stress is rough: in our test on one face of a metal, it went from 0.8 to 1.9 N/m with the mesh and the thickness.", "Layers, chains or molecules can stay where the learned potential left them, with forces under the limit, so the outer atoms' moves are unsure.", "The cut breaks no bond between nearest neighbours.", "The slab is bare and stoichiometric. A learned potential (PET-OMat) chose its cut and starting positions, from which r²SCAN+rVV10 relaxed it. A reconstruction may have been missed, and no other thickness was tried."], "values": {"surface_energy_J_per_m2": 0.15, "cleavage_energy_meV_per_A2": 18.3, "work_function_eV": 4.44, "tensile_surface_stress_averaged_over_directions_N_per_m": 0.0, "outer_atoms_move_out_from_slab_middle_A": {"Se": 0.0}}, "structure": {"cell": {"a": 3.522, "b": 13.609, "c": 12.481}, "sites": [["Nb", "4c", 0, 0.1965, 0.25], ["Se", "4c", 0, 0.8393, 0.25], ["Se", "8f", 0, 0.2901, 0.063], ["Se", "8f", 0, 0.4255, 0.6572]], "relaxed_in": "r²SCAN+rVV10", "starting_structure": "a calculated one from the Alexandria database", "slab": {"atoms": 24, "thickness_A": 13.6, "surface_cell": {"a": 3.52, "b": 12.48, "gamma": 90.0}}}, "ground_state": {"method": "r²SCAN+rVV10", "program": "dft", "energy_above_hull_meV_per_atom": 61, "magnetic_order": "none"}, "run_times": {"this_property": ["The learned potential PET-OMat, first guess at the structure, which DFT may not use (12 atoms): 18 s on 4 vCPUs (AMD EPYC).", "The learned potential PET-OMat, screening and relaxations of candidate slabs, 3 runs (at most 112 atoms): from 82 s (1 face) to 6.0 min (14 faces) on 16 vCPUs (AMD EPYC), summing to 10 min.", "r²SCAN+rVV10 relaxation in a fixed cell, 4 runs (cell with vacuum): from 24 s (24 atoms, 33 k-points, 5 steps) to 16 min (96 atoms, 12 k-points, 15 steps) on 16 vCPUs (AMD EPYC), summing to 22 min.", "r²SCAN+rVV10 single point, 7 runs: from 30 s (24 atoms, 80 k-points, cell with vacuum) to 6.6 min (96 atoms, 24 k-points, cell with vacuum) on 16 vCPUs (AMD EPYC), summing to 17 min.", "r²SCAN+rVV10 single point (12 atoms, 800 k-points): 2.7 min on 4 vCPUs (Intel Xeon Platinum 8488C).", "Together these used 13 vCPU-hours.", "These runs were for 4 cuts of its faces together."]}}